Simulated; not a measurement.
{"formula": "La6Mg5Zn", "space_group": "Cmmm", "property": "optical response and colour of a metal", "method": {"name": "r²SCAN", "program": "dft", "known_error": "In our tests on 21 metals, its reflectance near 633 nm missed the measured one by 4 percentage points in the median, but by 19 to 28 in copper, TiN and AuAl₂, and in an earlier test by 38 in VN."}, "notes": ["The spectrum is that of independent particles, without local fields or spin–orbit coupling. The free electrons' damping isn't calculated, but taken as 0.1 eV. The transitions between bands are smeared by 0.1 eV, and their lifetimes, which would smooth peaks and dips, are left out.", "A reflectance is a flat surface's at normal incidence, and the colour is that of its mirror reflection in daylight. They and ε are means over polarisations. The film is free-standing and has that mean ε, and the sunlight is AM1.5G. The sphere is far smaller than the wavelength, and a value for a range is a mean over photon energy.", "r²SCAN misplaces the f levels of La, so the transitions from or to them are unreliable.", "The lowest plasmon is taken as the first energy at which ε₁ rises through zero with an ε₂ under 2, or under 5 if that zero is sharp. The strongest peak of energy loss can lie far higher."], "structure": {"cell": {"a": 5.554, "b": 16.699, "c": 7.908}, "sites": [["La", "4k", 0, 0, 0.2647], ["La", "8n", 0, 0.339, 0.2578], ["Mg", "2b", 0.5, 0, 0], ["Mg", "4i", 0, 0.1692, 0], ["Mg", "4j", 0, 0.1734, 0.5], ["Zn", "2c", 0.5, 0, 0.5]], "relaxed_in": "r²SCAN", "starting_structure": "a calculated one from the Alexandria database"}, "values": {"unscreened_plasma_energy_of_free_electrons_eV": 2.87, "least_unscreened_plasma_energy_over_polarisations_eV": 2.67, "polarisation_of_plasmon_and_onset": "along c", "lowest_plasmon_eV": 4.85, "interband_onset_eV": null, "width_of_clear_window_above_plasmon_eV": 0.0, "reflectance_percent": {"450 nm": 59, "550 nm": 58, "633 nm": 63, "650 nm": 63}, "permittivity_at_633_nm": {"ε1": -8.2, "ε2": 19}, "interband_ε2": {"0.5 eV": 38, "0.75 eV": 29, "1 eV": 33, "1.25 eV": 35, "1.5 eV": 29, "2 eV": 18, "3 eV": 9.1, "5 eV": 5.1}, "plasmonic_quality_−ε1/ε2_at_633_nm": 0.44, "colour_CIELAB": {"L*": 82, "a*": 2, "b*": 0, "C*": 2}, "sunlight_absorbed_by_an_opaque_piece_percent": 39, "daylight_through_a_10_nm_film_percent": 27, "width_of_hyperbolic_range_eV": 0.0, "absorption_of_a_small_sphere_in_water_um2_per_um3": {"400 to 700 nm": 20, "700 to 1350 nm": 4.7}, "mean_interband_ε2_from_800_to_2500_nm": 32}, "ground_state": {"method": "r²SCAN", "program": "dft", "energy_above_hull_meV_per_atom": 11, "magnetic_order": "none"}, "notes_on_the_results": {"notes": ["The free electrons' plasma energy is 2.87 eV (2.7 along a, 2.7 along b and 3.2 along c). The plasmon is given for light polarised along c, where the crystal conducts best. That polarisation's ε₁ first rises through zero at 0.73 eV, but with an ε₂ of 30 that is too damped to count as a plasmon. The lowest zero that is sharp, or has little loss, is the plasmon at 4.85 eV. By axis, the lowest plasmons are: 4.86 eV (a zero at 0.77 eV is too damped) along a, 4.84 eV (a zero at 0.76 eV is too damped) along b and 4.85 eV (a zero at 0.73 eV is too damped) along c.", "Up to 8 eV, the mean ε₂ of the transitions between bands has a local peak of 5.3 at 5.4 eV. For light polarised along c, the ε₂ of the transitions between bands is already over 1 at 0.3 eV, the lowest energy that is looked at, so no onset is given. It is over 1 at the plasmon, so no clear window, in which it would stay under 1, opens there.", "Between 0.5 and 5 eV, a small sphere of it in water absorbs with its most prominent peak at 4.48 eV, where its cross-section for each volume is 127 μm² per μm³ and ε is −2.3 + 3.1i for the polarisation that absorbs most. The sphere's plasmon needs ε₁ near −3.5 and a small ε₂."]}, "run_times": {"this_property": ["r²SCAN single point with independent-particle optics (12 atoms, 160 k-points, 80-point k-mesh for the optics, 238 bands, k·p interpolation between the k-points): 2.3 min on 4 vCPUs (AMD EPYC)."]}}